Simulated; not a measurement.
{"material": "amorphous SiO₂/largely crystalline HfO₂ with an oxide layer of 75% V and 25% Dy", "family": "dipole layers between amorphous silica and largely crystalline hafnia", "design": {"dopant": "V", "codopant": "Dy", "share": 25}, "added_cations_1e14_per_cm2": {"Dy": 1.81, "V": 5.44}, "method": "Learned potentials made this structure. NEP89 quenched the two films, and PET-MAD relaxed them, and then, with every mass set to 25 u, melted the middle of the stack at 5000 K, held it at 3200 K for 4.5 ps, cooled it to 1400 K in 9 ps and then to 100 K, and relaxed it. r²SCAN in our DFT code at 500 eV (PAW, Γ point, dipole correction) then relaxed it for up to 12 steps, towards 0.12 eV/Å. Atoms tagged 0 stayed where the potentials put them, and those tagged 2 moved as one body. The undoped stacks' and crystalline oxides' values were calculated beforehand in our DFT code, with the same PAW files. A threshold shift is the vacuum step of a blank, which is the same stack with a layer of HfO₂, less this stack's. The learned potential is poor for open 4f shells, so it melted Y in place of Dy, and only the DFT relaxation tells the two apart. There Dy is trivalent, with its 4f electrons held in the core, so their levels are left out of the gap.", "check_against_measurements": "This method missed its check: for six elements, differences between mean shifts were 0.32 V off, where 0.25 was allowed and predicting no change gives 0.44. That supports a large change's direction, and not its size. The other quantities are unchecked. Measured with Dy alone, in other stacks: about −0.25 V from a 1 nm cap, of which an unknown share reached the interface (Van Elshocht et al., Journal of Vacuum Science and Technology B 27, 209, 2009). No measured shift was compared for V.", "limits": "There is no silicon channel, gate metal or fixed charge, and the layer was put at the interface by hand. The potentials have no explicit long-range electrostatics. PET-MAD's energies favour large dipoles more than r²SCAN's do, so it probably exaggerates differences between layers. The slab's free faces can set its gap. The melt's height is fixed by an assumed volume for each oxide, which the added thickness mostly repeats.", "note": "This is one small glass. Its step scatters from glass to glass by 0.6 to 1.2 V, depending on the layer, so only the mean of many is a prediction. A state's shares are as our DFT code divides it among the atoms, and another division would give other shares.", "caution": "Some of these results are doubtful; see the notes after them.", "zero_of_the_shifts": "The blank only adds HfO₂ to HfO₂, which should shift nothing, yet its vacuum step lies 0.26 ± 0.05 V from that of the stack with no layer, for an unknown cause. So the zero of these shifts is unsure by about that much, and those from the blank were mostly more negative than the measured ones. This layer's mean shift is negative from the blank and positive from the stack with no layer, so the calculation doesn't show which way it moves a threshold.", "threshold_shift_of_all_cells_V": {"mean": -0.246, "standard_error": 0.07, "cells": 124, "mean_from_the_stack_with_no_layer": 0.017}, "r2SCAN": {"vacuum_step_hafnia_less_silica_eV": -2.593, "slab_gap_eV": 2.019, "highest_filled_state_shares": {"Si": 0.03, "O": 0.95, "Hf": 0.0, "V": 0.0, "Dy": 0.02}, "lowest_empty_state_shares": {"Si": 0.0, "O": 0.26, "Hf": 0.02, "V": 0.72, "Dy": 0.0}, "threshold_shift_V": 0.661, "largest_force_left_eV_per_angstrom": 0.084, "dopants": {"Dy": {"effective_coordination_number": 4.63, "oxygen_bond_angstrom": 2.204, "share_of_its_oxygens_on_Si": 0.36, "share_of_its_oxygens_on_Hf": 0.09}, "V": {"effective_coordination_number": 3.5, "oxygen_bond_angstrom": 1.703, "share_of_its_oxygens_on_Si": 0.05, "share_of_its_oxygens_on_Hf": 0.48}}, "Si_O_Si_bridges": 46, "oxygens_on_one_Si": 4, "O_O_bonds": 0}, "structure_from_the_learned_potentials": {"cell_angstrom": [10.5, 10.5, 30.0], "elements": "Si O O O O Si Si O O O Si O Si O O Si Si O Si Si O O O O O O O Si O O Si O O O O O O O Si O Si Si O O Si O Si O O O O Si O O O O Si O O O Si O O Si O O Si O O Si Si Si O Hf Hf O O O O O O O O Hf O Hf O O O O O Hf O Hf O Hf O O O O O Hf Hf O O Hf Hf O O O O O Hf Hf O O O O Hf Hf O O O O Hf Hf O O O O Hf Hf O O Hf Hf O Hf Hf O O O Hf O O V O O O O V O V O Dy O O Dy O O V O O V O O O V O O", "tags": "00000101101101110010101010110010110000110110010101101101111000011010010022122212111111222121212112212111221211122211112212211211122222211221221111111111111111111111111111", "positions_angstrom": [[2.89, 8.423, 5.879], [7.888, 6.806, 6.228], [8.286, 2.009, 7.206], [9.665, 8.575, 5.731], [4.387, 8.602, 5.304], [0.882, 2.581, 12.596], [6.776, 9.222, 8.761], [4.119, 3.471, 9.869], [1.822, 2.655, 13.867], [8.072, 8.752, 7.897], [0.183, 10.079, 12.132], [0.996, 5.946, 12.68], [1.938, 3.24, 6.946], [7.674, 0.044, 9.31], [8.826, 6.199, 12.943], [8.758, 5.874, 9.961], [1.843, 8.073, 8.42], [3.144, 2.26, 6.467], [7.778, 6.827, 11.797], [1.388, 6.0, 6.421], [6.031, 2.05, 10.665], [4.971, 0.527, 5.714], [1.75, 9.618, 12.088], [1.742, 9.541, 5.522], [9.937, 5.103, 10.73], [8.966, 5.626, 8.416], [7.346, 5.554, 10.815], [10.101, 5.216, 12.355], [0.643, 9.047, 7.879], [0.4, 2.81, 6.642], [9.191, 0.593, 9.785], [2.182, 4.626, 6.183], [4.353, 9.376, 11.592], [10.166, 3.685, 12.826], [7.006, 9.18, 5.469], [5.868, 2.868, 6.158], [1.496, 6.551, 7.953], [10.315, 5.756, 6.124], [2.866, 8.697, 11.415], [6.15, 8.489, 10.016], [8.16, 8.385, 6.303], [7.202, 1.434, 11.575], [7.324, 2.149, 13.028], [10.125, 0.452, 6.252], [8.85, 5.644, 6.792], [3.5, 4.861, 12.811], [0.329, 9.528, 6.341], [2.309, 8.358, 9.915], [4.987, 1.571, 8.218], [8.624, 1.705, 10.836], [3.108, 7.296, 12.133], [9.874, 1.693, 7.223], [10.054, 10.01, 10.61], [6.788, 10.374, 11.908], [2.157, 7.042, 5.444], [6.656, 7.825, 12.419], [5.936, 9.058, 11.539], [2.376, 5.307, 10.487], [8.752, 7.423, 10.581], [5.635, 9.435, 7.634], [4.702, 1.822, 6.625], [6.578, 3.609, 8.52], [3.113, 8.473, 7.496], [2.506, 5.812, 12.04], [1.709, 2.867, 11.161], [1.97, 3.516, 8.531], [2.518, 3.752, 10.045], [10.328, 1.296, 8.708], [8.047, 4.34, 6.328], [5.43, 2.709, 9.337], [7.188, 3.207, 7.05], [5.518, 9.542, 6.021], [3.53, 2.123, 22.868], [0.029, 0.652, 24.261], [1.825, 7.628, 19.161], [7.026, 2.122, 22.873], [5.275, 4.61, 24.638], [5.281, 7.051, 24.689], [5.398, 8.807, 21.045], [5.282, 9.859, 24.634], [8.607, 0.849, 20.704], [5.113, 3.995, 17.608], [8.809, 8.777, 20.964], [3.681, 10.188, 20.583], [3.095, 0.092, 15.599], [0.079, 4.858, 20.528], [0.027, 4.65, 22.681], [0.024, 7.374, 22.876], [0.035, 9.901, 22.677], [7.105, 6.3, 19.108], [1.782, 9.856, 24.632], [5.415, 7.502, 19.213], [3.527, 4.651, 22.683], [3.451, 4.899, 20.585], [0.028, 2.125, 22.875], [7.091, 4.899, 20.561], [1.566, 8.706, 20.887], [3.528, 7.371, 22.878], [8.776, 4.61, 24.637], [8.937, 6.059, 20.665], [7.032, 7.37, 22.87], [1.794, 2.132, 19.362], [8.722, 7.522, 19.21], [10.351, 9.088, 18.799], [1.782, 1.798, 24.685], [3.53, 0.652, 24.26], [5.266, 2.466, 19.186], [8.774, 7.054, 24.696], [9.277, 4.567, 16.775], [7.041, 8.822, 19.001], [8.839, 3.538, 21.004], [3.534, 9.896, 22.678], [7.028, 5.904, 24.265], [8.776, 3.24, 23.163], [5.288, 3.549, 20.952], [3.38, 3.409, 19.222], [1.76, 6.074, 20.667], [1.536, 0.965, 17.44], [7.027, 0.654, 24.264], [8.777, 8.49, 23.161], [5.31, 0.892, 20.685], [1.775, 4.606, 24.637], [8.782, 9.863, 24.629], [5.178, 6.045, 20.626], [8.82, 2.269, 19.241], [1.777, 8.487, 23.161], [0.09, 3.473, 19.044], [3.622, 0.935, 18.762], [2.187, 8.806, 17.374], [5.276, 1.803, 24.691], [5.277, 3.242, 23.163], [5.281, 8.488, 23.162], [1.772, 7.048, 24.691], [7.028, 9.9, 22.68], [0.023, 5.902, 24.267], [6.975, 10.177, 20.536], [1.722, 3.495, 21.064], [1.779, 3.24, 23.161], [3.525, 5.902, 24.268], [0.152, 6.372, 18.661], [8.776, 1.803, 24.69], [7.029, 4.648, 22.682], [10.473, 10.1, 20.651], [6.452, 1.441, 16.018], [10.367, 9.72, 16.099], [4.255, 5.433, 17.304], [5.882, 3.862, 14.741], [0.032, 1.054, 19.328], [8.708, 7.246, 17.127], [9.163, 1.187, 17.354], [3.111, 10.238, 17.125], [3.297, 6.082, 18.74], [6.21, 2.301, 14.396], [4.752, 1.759, 13.909], [3.531, 3.649, 14.437], [6.856, 0.943, 18.66], [0.081, 6.596, 15.467], [9.205, 8.26, 14.903], [5.018, 9.882, 17.173], [0.186, 1.135, 12.543], [9.943, 6.017, 16.908], [3.249, 5.245, 16.013], [7.534, 9.504, 16.146], [10.463, 0.107, 17.47], [3.648, 8.612, 19.34], [7.123, 3.432, 19.156], [1.936, 0.735, 20.805], [6.589, 0.05, 16.994], [9.823, 9.196, 13.158], [5.242, 6.827, 17.256]]}, "structure_after_r2SCAN": {"cell_angstrom": [10.5, 10.5, 30.0], "elements": "Si O O O O Si Si O O O Si O Si O O Si Si O Si Si O O O O O O O Si O O Si O O O O O O O Si O Si Si O O Si O Si O O O O Si O O O O Si O O O Si O O Si O O Si O O Si Si Si O Hf Hf O O O O O O O O Hf O Hf O O O O O Hf O Hf O Hf O O O O O Hf Hf O O Hf Hf O O O O O Hf Hf O O O O Hf Hf O O O O Hf Hf O O O O Hf Hf O O Hf Hf O Hf Hf O O O Hf O O V O O O O V O V O Dy O O Dy O O V O O V O O O V O O", "tags": "00000101101101110010101010110010110000110110010101101101111000011010010022122212111111222121212112212111221211122211112212211211122222211221221111111111111111111111111111", "positions_angstrom": [[2.89, 8.423, 5.879], [7.888, 6.806, 6.228], [8.286, 2.009, 7.206], [9.665, 8.575, 5.731], [4.387, 8.602, 5.304], [0.953, 2.509, 12.606], [6.776, 9.222, 8.761], [4.138, 3.462, 9.876], [1.95, 2.515, 13.841], [8.072, 8.752, 7.897], [0.25, 10.042, 12.117], [1.0, 5.974, 12.595], [1.938, 3.24, 6.946], [7.682, 0.04, 9.32], [8.897, 6.131, 12.97], [8.783, 5.826, 9.968], [1.843, 8.073, 8.42], [3.144, 2.26, 6.467], [7.84, 6.794, 11.819], [1.388, 6.0, 6.421], [6.05, 2.046, 10.671], [4.971, 0.527, 5.714], [1.844, 9.692, 12.029], [1.742, 9.541, 5.522], [9.922, 4.971, 10.723], [8.966, 5.626, 8.416], [7.376, 5.534, 10.842], [10.154, 5.135, 12.327], [0.643, 9.047, 7.879], [0.4, 2.81, 6.642], [9.218, 0.571, 9.771], [2.182, 4.626, 6.183], [4.417, 9.344, 11.574], [10.28, 3.647, 12.893], [7.006, 9.18, 5.469], [5.868, 2.868, 6.158], [1.496, 6.551, 7.953], [10.315, 5.756, 6.124], [2.918, 8.701, 11.39], [6.202, 8.443, 10.011], [8.16, 8.385, 6.303], [7.246, 1.394, 11.52], [7.44, 2.074, 12.997], [10.125, 0.452, 6.252], [8.85, 5.644, 6.792], [3.516, 4.87, 12.804], [0.329, 9.528, 6.341], [2.328, 8.332, 9.916], [4.987, 1.571, 8.218], [8.663, 1.707, 10.799], [3.113, 7.312, 12.15], [9.874, 1.693, 7.223], [10.061, 9.986, 10.622], [6.84, 10.34, 11.878], [2.157, 7.042, 5.444], [6.714, 7.793, 12.413], [5.995, 9.014, 11.53], [2.4, 5.295, 10.477], [8.847, 7.359, 10.624], [5.635, 9.435, 7.634], [4.702, 1.822, 6.625], [6.578, 3.609, 8.52], [3.113, 8.473, 7.496], [2.534, 5.823, 12.015], [1.75, 2.841, 11.165], [1.97, 3.516, 8.531], [2.536, 3.738, 10.033], [10.328, 1.296, 8.708], [8.047, 4.34, 6.328], [5.445, 2.7, 9.331], [7.188, 3.207, 7.05], [5.518, 9.542, 6.021], [4.325, 1.625, 22.758], [0.825, 0.155, 24.151], [2.6, 7.073, 19.075], [7.821, 1.625, 22.763], [6.07, 4.112, 24.528], [6.076, 6.554, 24.579], [6.181, 8.296, 20.934], [6.077, 9.362, 24.524], [9.357, 0.35, 20.512], [5.872, 3.527, 17.615], [9.596, 8.278, 20.877], [4.466, 9.645, 20.465], [3.893, -0.579, 15.505], [0.874, 4.341, 20.416], [0.822, 4.153, 22.571], [0.819, 6.876, 22.766], [0.83, 9.404, 22.567], [7.894, 5.756, 18.99], [2.578, 9.359, 24.522], [6.214, 6.979, 19.061], [4.322, 4.154, 22.572], [4.254, 4.367, 20.475], [0.823, 1.628, 22.765], [7.871, 4.362, 20.438], [2.34, 8.192, 20.78], [4.323, 6.874, 22.768], [9.571, 4.112, 24.526], [9.723, 5.542, 20.576], [7.827, 6.872, 22.76], [2.597, 1.578, 19.249], [9.497, 7.003, 19.136], [11.119, 8.568, 18.704], [2.577, 1.301, 24.574], [4.326, 0.155, 24.149], [6.053, 1.922, 19.088], [9.569, 6.557, 24.586], [9.875, 4.062, 16.843], [7.834, 8.28, 18.92], [9.653, 3.029, 20.881], [4.329, 9.399, 22.568], [7.823, 5.406, 24.155], [9.571, 2.742, 23.053], [6.091, 3.039, 20.857], [4.181, 2.828, 19.166], [2.553, 5.55, 20.586], [2.314, 0.352, 17.335], [7.822, 0.157, 24.154], [9.573, 7.992, 23.051], [6.088, 0.379, 20.597], [2.571, 4.109, 24.527], [9.577, 9.365, 24.519], [5.961, 5.531, 20.494], [9.666, 1.794, 19.073], [2.572, 7.99, 23.05], [0.911, 2.961, 18.914], [4.395, 0.35, 18.644], [2.925, 8.173, 17.271], [6.071, 1.306, 24.581], [6.072, 2.745, 23.053], [6.076, 7.99, 23.052], [2.567, 6.551, 24.58], [7.824, 9.402, 22.57], [0.818, 5.405, 24.156], [7.748, 9.667, 20.421], [2.499, 2.972, 20.954], [2.574, 2.743, 23.051], [4.32, 5.404, 24.158], [0.918, 5.839, 18.548], [9.571, 1.305, 24.58], [7.824, 4.15, 22.572], [11.251, 9.596, 20.54], [6.796, 0.87, 15.848], [11.114, 9.121, 16.001], [4.976, 4.896, 17.186], [6.078, 3.501, 14.89], [0.831, 0.549, 19.232], [9.461, 6.792, 17.067], [9.927, 0.619, 17.267], [3.863, 9.602, 17.038], [4.054, 5.5, 18.642], [6.398, 1.973, 14.398], [4.94, 1.505, 13.827], [3.756, 3.429, 14.224], [7.501, 0.367, 18.458], [0.611, 5.974, 15.295], [9.784, 7.785, 14.804], [5.734, 9.163, 17.137], [0.188, 1.094, 12.552], [10.612, 5.491, 16.816], [3.778, 4.669, 16.056], [8.23, 9.047, 16.024], [11.229, -0.471, 17.354], [4.417, 8.04, 19.256], [7.91, 2.856, 19.065], [2.735, 0.213, 20.71], [7.187, -0.472, 16.838], [10.029, 9.05, 13.154], [5.949, 6.307, 17.124]]}, "notes_on_the_results": {"known_limit": "Where our DFT code holds a lanthanide's 4f shell in the core, it uses pslibrary's PAW files with an added f projector. That projector was set by agreement with VASP, so a repeat in VASP isn't wholly independent. "}, "run_times": ["melt and quench of 2 cells with the learned potential PET-MAD, 64 runs (170 atoms): 2,067 to 5,485 s each on 4 vCPUs (AMD EPYC, Intel Xeon).", "r²SCAN relaxation in our DFT code, 127 runs (170 atoms): 118 to 1,572 s each on 16 vCPUs (AMD EPYC, Intel Xeon).", "HSE06 single point in our DFT code, 4 runs (170 atoms): 917 to 1,765 s each on 16 vCPUs (AMD EPYC, Intel Xeon)."]}